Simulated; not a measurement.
{"formula": "Cs2Li2PuS4", "space_group": "C2/m", "property": "refractive index and optical absorption", "method": {"name": "r²SCAN+rVV10 by independent particles, moved to HSE06's gap, without excitons, local fields, phonons or spin–orbit coupling", "program": "dft", "known_error": "We have no test on magnets, and in our tests on 54 other crystals with direct gaps over 1.2 eV, it missed the refractive index measured below the gap by 3% on average."}, "notes": ["Spin–orbit coupling, which is left out, splits a partly filled f shell, and may change the gap and this spectrum markedly.", "The onsets share the error of HSE06's gap. We have no test on such magnets, and in our tests on four magnetic dioxides of actinides HSE06 missed the measured gap by 0.3 eV on average.", "Coordinates of k are in the reciprocal axes of the conventional cell.", "The remaining notes are on the crystal's structure and ground state.", "A partly filled 5f shell has several states in r²SCAN, and a calculation can end in one that is up to 0.1 eV per atom above the lowest, with another gap and another ranking of the magnetic orders.", "r²SCAN puts the filled 5f levels of plutonium too high and the empty ones too low, so the real gap may be much wider than r²SCAN's.", "With spin–orbit coupling a gap in r²SCAN+rVV10 is usually too narrow, so it needn't be nearer the real one than the gap without.", "r²SCAN+rVV10 can choose the wrong magnetic order, or give one to a crystal that really has none."], "caution": "Some of these results are doubtful; see the notes after them.", "structure": {"cell": {"a": 14.944, "b": 4.147, "c": 7.87, "beta": 108.49}, "sites": [["Cs", "4i", 0.14, 0, 0.5625], ["Li", "4i", 0.3198, 0, 0.015], ["Pu", "2a", 0, 0, 0], ["S", "4i", 0.1887, 0, 0.1458], ["S", "4i", 0.4824, 0, 0.2143]], "relaxed_in": "r²SCAN+rVV10", "starting_structure": "a calculated one from the Alexandria database"}, "values": {"refractive_index_at_long_wavelengths": 2.18, "electronic_permittivity": 4.77, "refractive_index_at_589_nm": 2.55, "refractive_index_at_589_nm_by_polarisation": {"at 6° from c": 2.2, "nearly perpendicular to the bc plane": 2.56, "along b": 2.84}, "birefringence_at_long_wavelengths": 0.189, "birefringence_at_589_nm": 0.646, "abbe_number": null, "onset_of_direct_absorption_at_1_per_μm_eV": 2.12, "onset_above_band_gap_eV": 0.35, "onset_of_direct_absorption_at_10_per_μm_eV": 2.39, "direct_absorption_at_589_nm_per_μm": 0.34, "efficiency_of_an_ideal_solar_cell_0.5_μm_thick_by_direct_absorption_percent": 16.3}, "ground_state": {"method": "r²SCAN+rVV10", "program": "dft", "energy_above_hull_meV_per_atom": 0, "magnetic_order": "ferromagnetic", "kind_of_order_is_decided_in_this_method": false}, "notes_on_the_results": {"notes": ["Every transition is moved up by 1.11 eV, which makes the least direct gap 2.09 eV, as in HSE06. The band gap in HSE06 is 1.77 eV, and without phonons nothing is absorbed between the two.", "The transition across r²SCAN+rVV10's least direct gap, at the zone-boundary point k = (1, 0, 0), is forbidden or nearly so: its Kane energy 2|p|²/m is under 0.01 eV. The first transition at that point whose mean Kane energy is 1 eV or more lies 1.52 eV higher.", "Some polarisation reaches 1 per μm at 2.11 eV, and at 2.22 eV all of them do, a spread of 0.12 eV. The first polarisation lies along b and the last nearly perpendicular to the ab plane, 90° apart.", "Up to 9 eV, the mean ε₂, smoothed by 0.1 eV, has 5 peaks, of which the lowest in energy and the most prominent are 1.5 at 2.4 eV, 2.5 at 4.2 eV, 4.1 at 5.1 eV and 5.3 at 8.1 eV.", "Light of 589 nm lies above the direct gap, so the index there is the real part of a complex one, which we haven't tested and which can change fast with the wavelength. The mean index doesn't rise from 656 nm to 486, where it is 2.36 and 2.29, so it has no Abbe number.", "Sunlight (AM1.5G) offers 20.6 mA/cm² above the band gap of 1.77 eV, of which a film 500 nm thick on a mirror, with no reflection at its front, absorbs 12.2 by direct transitions. With only the radiative loss of a perfect absorber with that gap, a film's efficiency would be 16.3%. With so indirect a gap a real film also absorbs with a phonon's help, as silicon does, and could be far more efficient. That is as uncertain as the absorption near the edge.", "The shift exceeds the gap that it corrects, so the strength of the absorption near the edge is uncertain. Where that absorption is strong, the index is uncertain too, even at long wavelengths. In a magnet one shift for all transitions is crude, and those within an ion's own shell, which colour many such crystals, are missing. With Pu, spin–orbit coupling could lower the edge by anything from almost nothing to about 1.2 eV, and no value from this spectrum is corrected for that. If p, d or f levels of Pu form a band edge, spin–orbit coupling mixes them, which can brighten a weak or forbidden transition, though not one that parity forbids, and can shrink the spread between polarisations. r²SCAN+rVV10 misplaces the f levels of Pu, so the transitions from or to them are unreliable.", "The remaining notes are on the crystal's structure and ground state.", "The ground state's moments on plutonium are the spins alone, without the orbital moments that spin–orbit coupling brings. The real moments on plutonium, and their order, may be quite different, or they may vanish.", "The magnetic order is undecided, since the lowest states are too close to rank with confidence."]}, "run_times": {"this_property": ["HSE06 single point with band energies, 2 runs (9 atoms, 36 k-points, bands at 6 k-points, spin-polarised): 3.1 to 4.0 min each on 16 vCPUs (AMD EPYC).", "PBEsol+U single point, 2 runs (9 atoms, 12 k-points, spin-polarised): 6 to 14 s each on 4 vCPUs (AMD EPYC).", "PBEsol+U search for the lowest filling of the orbitals (9 atoms, 12 k-points, spin-polarised, light settings): 33 s on 4 vCPUs (AMD EPYC).", "r²SCAN+rVV10 single point with independent-particle optics, 2 runs (9 atoms, 216 k-points, spin-polarised): 58 s (1 k-point for the optics, 27 empty bands) and 3.5 min (55 empty bands, k·p interpolation between the k-points) on 16 vCPUs (AMD EPYC).", "Together these used 3.2 vCPU-hours."]}}